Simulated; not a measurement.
{"formula": "Ca2Au7Sn", "space_group": "P-4m2", "property": "orbital make-up of the electronic states", "method": {"name": "r²SCAN, with Löwdin's projections of the states", "program": "our DFT code", "known_error": "In our tests on 61 crystals, our DFT code and VASP agreed within 0.05 eV on a centre and 1 point on a share nine times in ten, but another choice of orbitals often changes a share by 10 to 60% of itself, and typically moves a centre by 0.1 eV, or by 0.3 for an early metal's d and 0.7 for a metal's p."}, "notes": ["Our DFT code projects the states on free atoms' orbitals, made orthogonal by Löwdin's method, and our own script averages over energy, so counts and shares are approximate.", "A shell's centre is the mean energy of the middle 80% of its filled states, over all its element's atoms, and its marks are the means around their 10% and 90% points. Its count includes its share of the bonds, so a formally empty shell has one too.", "Energies are from the Fermi level, and states are counted down to −12 eV, or −17 for Sn 5s and Sn 5p. A shell may have gaps between its marks, so its centre is a mean and needn't be a level. Weight in a distant band can pull a mark far out, and the centre too.", "Densities of states are of both spins, and are converged to about 5%, except beside narrow peaks and in dips. Those at the Fermi level are averaged over about 0.1 eV, so beside a steep edge they take in its tail.", "The empty d shell of Ca is projected on for the shares, and not for the counts.", "The d shell of Ca is wide enough to take in part of the neighbours' states, so its weight at the Fermi level can be too high.", "These states are calculated without spin–orbit coupling, which would split Au 5d and Sn 5p."], "caution": "Some of these results are doubtful; see the notes after them.", "values": {"filled_shells": {"Au 5d": {"electrons_per_atom": 9.8, "centre_eV": -4.58, "lower_mark_eV": -6.1, "upper_mark_eV": -2.8}, "Sn 5s": {"electrons_per_atom": 1.7, "centre_eV": -7.33, "lower_mark_eV": -10.0, "upper_mark_eV": -1.6}, "Sn 5p": {"electrons_per_atom": 3.0, "centre_eV": -3.64, "lower_mark_eV": -6.9, "upper_mark_eV": -0.5}}, "states_at_the_fermi_level_per_eV_per_atom": 0.33, "mean_states_per_eV_per_atom_in_ranges_from_the_fermi_level": {"−1.5 to 0 eV": 0.28, "−0.3 to 0 eV": 0.29, "0 to 0.3 eV": 0.34, "0 to 1.5 eV": 0.38}, "shares_at_the_fermi_level_percent": {"Sn 5p": 16, "Ca 3d": 16, "Au 5d": 15, "Sn 5s": 2, "the rest": 51}, "states_at_the_fermi_level_per_eV_per_atom_of_its_element": {"Ca 3d": 0.26, "Au 5d": 0.07, "Sn 5s": 0.074, "Sn 5p": 0.54}}, "structure": {"cell": {"a": 4.049, "c": 13.296}, "sites": [["Ca", "2g", 0, 0.5, 0.2424], ["Au", "1a", 0, 0, 0], ["Au", "1b", 0.5, 0.5, 0], ["Au", "1c", 0.5, 0.5, 0.5], ["Au", "2g", 0, 0.5, 0.6527], ["Au", "2g", 0, 0.5, 0.8521], ["Sn", "1d", 0, 0, 0.5]], "relaxed_in": "r²SCAN", "starting_structure": "a calculated one from the Alexandria database"}, "ground_state": {"method": "r²SCAN", "program": "our DFT code", "energy_above_hull_meV_per_atom": 45, "magnetic_order": "none"}, "notes_on_the_results": {"notes": ["Within 1.5 eV of the Fermi level the density of states, per eV and atom and averaged over about 0.1 eV, is highest (0.46) at +0.60 eV. Within 1.5 eV of the Fermi level it is lowest (0.18) at −1.25 eV.", "The rest of the states lies in shells that aren't named, such as most elements' outer s, or in no orbital, as between the atoms. At the Fermi level it is so large that the named shells are a poor description. Most metals' empty p shells aren't projected on, so their neighbours' counts and shares take in part of that weight."]}, "run_times": {"this_property": ["Our DFT code, r²SCAN single point with density of states, 2 runs (10 atoms, 243 k-points, 1,280-point k-mesh for the density of states): 29 to 31 s each on 16 vCPUs (AMD EPYC).", "Of these, the runs added for the analysis of the shells (methods run: r²SCAN) used 8.3 vCPU-minutes.", "Of these, the runs added for the analysis of the Fermi level (methods run: r²SCAN) used 7.7 vCPU-minutes.", "A calculation may also rest on runs that weren't added for it."]}}